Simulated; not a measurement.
{"formula": "YNi4Sn", "space_group": "Cmmm", "property": "electric field gradients and quadrupole couplings", "method": {"name": "r²SCAN", "program": "our DFT code", "known_error": "In our tests on 74 crystals, 83 quadrupole couplings of various elements lay typically 10% from the measured ones, and within 25% four times in five, though small ones can be far off."}, "notes": ["The gradients are for atoms at rest. Vzz is the tensor's principal value of largest size. A coupling is the size of eQVzz/h, for the isotope's tabulated quadrupole moment Q (Stone, IAEA, INDC(NDS)-0833, 2021). A site's number counts its element's sites in the structure's order.", "Spin–orbit coupling is left out, which can move the gradients at and beside Sn. In our tests it moved some heavy elements' by next to nothing, and Bi's in Bi₂Se₃ by over half."], "caution": "Some of these results are doubtful; see the notes after them.", "structure": {"cell": {"a": 5.008, "b": 8.818, "c": 4.074}, "sites": [["Y", "2a", 0, 0, 0], ["Ni", "4f", 0.25, 0.25, 0.5], ["Ni", "4i", 0, 0.3145, 0], ["Sn", "2c", 0.5, 0, 0.5]], "relaxed_in": "r²SCAN", "starting_structure": "a guess, made by putting other elements into another crystal's structure, and relaxing or resizing it with learned potentials"}, "values": {"sites": {"Y": {"Vzz_1e21_V_per_m2": 7.3, "asymmetry": 0.71}, "Ni1": {"Vzz_1e21_V_per_m2": 1.27, "asymmetry": 0.6, "Vzz_axis": "at 79° to its shortest bond (to Ni)", "isotope": "61Ni", "quadrupole_coupling_size_MHz": 4.97, "highest_NQR_line_MHz": 2.63}, "Ni2": {"Vzz_1e21_V_per_m2": -2.15, "asymmetry": 0.5, "Vzz_axis": "along a", "isotope": "61Ni", "quadrupole_coupling_size_MHz": 8.41, "highest_NQR_line_MHz": 4.38}, "Sn": {"Vzz_1e21_V_per_m2": -8.18, "asymmetry": 0.16}}}, "ground_state": {"method": "r²SCAN", "program": "our DFT code", "energy_above_hull_meV_per_atom": 19, "magnetic_order": "none"}, "repeats": [{"of": "a calculation of field gradients", "report": ["Electric field gradients at Ni, by VASP in r²SCAN, for the crystal at rest. Vzz is the tensor's principal value of largest size, in 10²¹ V/m², and η its asymmetry. C_Q is the size of eQVzz/h, for ⁶¹Ni, which has spin 3/2 and Q = +162 mb. Every atom is held where it was in our DFT code's calculation of the field gradients.", "Ni1: Vzz = +1.62 at 80° to its shortest bond (to Ni) and η = 0.27, so ⁶¹Ni has C_Q = 6.35 MHz and its NQR line at 3.21 MHz.", "Ni2: Vzz = −2.12 along a and η = 0.70, so ⁶¹Ni has C_Q = 8.31 MHz and its NQR line at 4.48 MHz.", "Of these sites Ni2 counts, since its gradient is the largest.", "Vzz at other sites: Y +6.83, Sn −7.63.", "Spin–orbit coupling is left out, which can move the gradients at and beside Sn.", "In our tests in r²SCAN, gradients of over 10²¹ V/m² differed between the two codes by 2.5% in the median, and by 14% or more at one site in ten.", "The number of sites follows from the structure, which the repeat holds, so it isn't checked."]}], "notes_on_the_results": {"notes": ["By Löwdin's projections, Ni1's d orbitals hold 8.89 electrons, and dxy + dx²−y² − (dxz + dyz)/2 − dz² is −0.08, with z along the axis of Vzz; Ni2's d orbitals hold 8.90 electrons, and dxy + dx²−y² − (dxz + dyz)/2 − dz² is −0.04, with z along the axis of Vzz. These counts move charge from anions to cations, so they compare only between sites with like neighbours, and to about 0.03 electron. A positive imbalance makes Vzz more positive, but uneven p orbitals, which aren't counted, often outweigh it.", "The gradient at Ni1 and Ni2 is less sure than the known error says. In our repeats of gradients over 0.3 × 10²¹ V/m² that passed our other checks, our DFT code's and VASP's sizes differed by over a quarter at 17 of 48 sites of Ni and 12 of 44 of Ir, against 4% of all others.", "At Y and Sn, a coarser mesh of k-points may change the gradient by up to a quarter, or by 0.04 × 10²¹ V/m² where it is small."]}, "run_times": {"this_property": ["Our DFT code, r²SCAN single point with electric field gradients (6 atoms, 4,352 k-points): 15 s on 16 vCPUs (AMD EPYC).", "Our DFT code, r²SCAN single point with electric field gradients (6 atoms, 2,160 k-points): 38 s on 4 vCPUs (AMD EPYC).", "Our DFT code, r²SCAN single point (6 atoms, 960 k-points): 27 s on 4 vCPUs (AMD EPYC).", "Together these used 8.3 vCPU-minutes."]}}